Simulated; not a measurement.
{"formula": "La6Y5Mg", "space_group": "Immm", "property": "magnetic moments under pressure", "method": {"name": "r²SCAN, from cells of slightly less and more volume with the shape and atoms relaxed, at 0 K", "program": "dft", "known_error": "In our tests of r²SCAN on three strongly magnetic metals, the net moment's fall with pressure was within 12% of the measured one in two of them, but three times too small in YFe₂, and in 29 crystals whose d ln m/d ln V was 1 or more, another meta-GGA found no magnetic order in half, and typically differed by a factor of two in the rest."}, "caution": "The crystal's structure or ground state is in some doubt; see the notes after the results.", "values": {"log_moment_slope_with_log_volume": 1.24, "hydrostatic_bulk_modulus_GPa": 30.8}, "structure": {"cell": {"a": 5.358, "b": 9.72, "c": 16.151}, "sites": [["La", "4g", 0, 0.2569, 0], ["La", "8l", 0, 0.2425, 0.3354], ["Y", "2b", 0, 0.5, 0.5], ["Y", "4i", 0, 0, 0.1632], ["Y", "4j", 0.5, 0, 0.3259], ["Mg", "2c", 0.5, 0.5, 0]], "relaxed_in": "r²SCAN", "starting_structure": "a calculated one from the Alexandria database"}, "ground_state": {"method": "r²SCAN", "program": "dft", "energy_above_hull_meV_per_atom": 51, "magnetic_order": "antiferromagnetic"}, "notes_on_the_results": {"notes": ["With 2% less and more volume (steps of 0.02 in ln V), and the shape and atoms relaxed, in the same magnetic order, the pressure changes by +0.63 and −0.60 GPa, which is a bulk modulus of 30.8 GPa. Each 1% of volume changes a by 0.42%, b by 0.18% and c by 0.40%.", "The integral of the spin density's size, which is 0.57 μB per atom, changes by −2.62% when squeezed and by +2.34% when stretched, so d ln m/d ln V is 1.24.", "The remaining notes are on the crystal's structure and ground state.", "Only some starts reach its moments, and DFT often gives such a metal moments that the real one lacks, so this one's may not be real."]}, "run_times": {"this_property": ["r²SCAN relaxation in a fixed cell, 8 runs (12 atoms, 225 k-points, spin-polarised): from 57 s (1 step) to 3.8 min (3 steps) on 16 vCPUs, summing to 15 min."]}}